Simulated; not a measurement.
{"film": "WSi2", "face": "tetragonal WSi₂(112)", "precursor": "W((CH3)3CN)2(N(CH3)2)2", "co_reactants": ["SiH4"], "about": "A calculated cycle of thermal atomic layer deposition (ALD), in growth on one face of the film itself, so it says nothing of nucleation on another material. Its values are calculated, and use a measurement only where they say so. The precursor and the process may never have been tried, and volatility wasn't calculated. * marks an adsorbed species, (g) a gas and (s) a solid. Formulas show which atoms are joined, and no multiple bonds.", "caveat": "In rev-vdW-DF2's tests of this slab with Cl, CO and an adatom, a finer k-mesh than the energies' moved an energy of adsorption by up to 0.005 eV (0.3%), a wider cell (where the site was the same) by 0.04 eV (2.4%), and more held layers by 0.09 eV (5.5%), where the percentages are of those energies' mean size. Its outer atoms shift off their symmetric places, in patterns that lie within 0.02 eV a cell of one another. The film is taken to be this form of the crystal, though it may grow in another, or be amorphous.", "series": ["Thermal ALD on tetragonal WSi₂(112) with SiH4, in which the metal's precursor changes", "Thermal ALD on tetragonal WSi₂(112) from W((CH3)3CN)2(N(CH3)2)2, in which the co-reactant changes", "Thermal ALD from W((CH3)3CN)2(N(CH3)2)2 and SiH4, in which the film or its face changes"], "conditions": "W((CH3)3CN)2(N(CH3)2)2 at 10 Pa for 2 s, then SiH4 at 100 Pa for 10 s, each followed by 5 s in vacuum.", "method": {"slab": "The slab was cut from the crystal at rev-vdW-DF2's lattice (a = 3.226, c = 7.858 Å), and is 8.4 Å thick, with its lowest 57% of atoms held and Si outermost. In rev-vdW-DF2 it had the lowest surface energy of 19 endings of 9 low-index faces that aren't polar, each in its smallest cell, at chemical potentials midway between those of the film's equilibria with its two neighbouring solids.", "dft": "Plane-wave PAW DFT in our DFT code. Each adsorbed fragment and each step was calculated alone on a slab about 11 to 14 Å wide. Learned potentials proposed poses and paths, and rev-vdW-DF2 gave the structures and the adsorbates' harmonic vibrations. r²SCAN+rVV10, optB88-vdW and RPBE are single points on those. optB88-vdW is close kin to rev-vdW-DF2, so their agreement shows little. RPBE has no dispersion, and can leave a molecule unbound on those structures, which acts as a false barrier to its landing, so its kinetics means little for bulky precursors.", "network": "The steps were listed by rule: the loss of each ligand, the scissions of small fragments, chosen transfers of H and of ligands, and the ways to volatile products. A step outside that list may be faster. A metal complex or silane that any of our cycles doses is taken only in the pose in which it lands, even where a step makes it on the face. Some have a form that is lower by 0.2 to about 2 eV, so such a step can be far too slow. A larger ligand breaks down only by the one or two routes that a rough search with the learned potential PET-MAD found easiest, and takes H in one order. That choice matters: for one Ru precursor, adding other cycles' carbon fragments cut the growth 7 to 600 times, and the precursor's own deposition thousands of times.", "rates": "Harmonic transition-state theory, on the adsorbates' own modes less a saddle's lowest, with those under 50 cm⁻¹ raised to that, and ideal gases with their full entropy. There's no tunnelling, and equivalent paths count once. Diffusion and a molecule's landing in its adsorbed state are assumed to have no barrier. An atom joins or leaves a solid, with no barrier, as a bare adatom. On a flat face a lone one usually lies well above the solid, so the last ligand may leave more easily at a real step or island. A metal atom can also do so with one of the face's O, as at a kink, and in a further run with one halogen. Either can give etching, which may or may not be real. Where DFT's layers of a compound film's own elements, or of Al or Zn, gather into islands, atoms also pass straight between those and the solids, which can speed etching as well as growth, though a step's values are a lone adatom's. Other atoms first have to leave theirs.", "simulation": "Our own mean-field rate equations, with 15 sites a nm² and nothing fitted to measurements, ran from the clean face for up to 100 cycles. Residues can go on building up for thousands, so even a growth that isn't marked as still changing may later fall, or stop. By-products never return, one with a metal, Si or B but no C or H leaves no faster than its vapour pressure in that functional allows (where it isn't also a reactant, and the calculated solids and 100 Pa of O2 can make it up; RPBE's is often many powers of ten above the others', and can give false etching), and the face keeps its structure. In a cycle, residues stay on top and block the face, and a solid that their chemical potentials favour is only noted. The precursor was also run by itself, on the steps that all its cycles on this face share, and once more with its metal's carbides, nitrides, oxides and phosphides free to grow and one atomic layer of the film within reach. Any carbon of its own can also become graphite, with no barrier, in a third such run, and in no other. In those three its own O, and its N except on a nitride, are crowded as its other fragments are. No other solid has a surface of its own, so the model can miss the growth of an oxide that ends a real window. The cycles ended sooner only where they repeated exactly, or were very slow to integrate. Any others are marked as still changing if their deposit varied by over 5% plus 0.005 atoms a nm² in the last 30, unless they swing. A swing's mean can depend on the time steps. The metal and each calculated compound of the film's two elements can grow, with no barrier to nucleation or to mixing, though a bare metal atom reaches a compound only through its pure solid, and one atomic layer of the earlier film can react in each cycle, or in the whole of a reactant's run by itself. Many windows rest on that depth. Si or B that nothing takes up stays adsorbed, so its dose limits itself by assumption. Bare foreign adatoms that are under 1e-20 a site name no solid, unless the face also holds islands of them, or bare carbon chains.", "crowding": "A fragment's binding weakens as in DFT's layers of it, or of one with the same two or more atoms other than H, and steeply beyond the densest, which a small cell can make too sharp for a large ligand. Any other, and NH3, is raised by the layer's spreading pressure times its van der Waals footprint, and if it's volatile by at most its binding. Any attraction in DFT's layers is left out, unless single atoms gather into islands. A gas with a calculated vapour pressure counts as volatile above 1e-4 Pa, a sharp switch that can itself start or stop the growth. Only this cycle's own layers lend their curves, so another cycle on this face may crowd the same fragment differently. A molecule that may lie on top of the layer takes almost no room, so one that evaporates slowly can pile up past a layer. A metal complex's saddle is raised as its reactants are, and any other by the mean of its two sides. There are no hydrogen bonds between unlike species, so NH3 and H2O are hindered too much. In 5678 of our rev-vdW-DF2 calculations of a fragment or a saddle in a layer of another, made after this rule was chosen, the mean rise was 0.52 eV, and 0.80 eV by this rule, whose mean error was 0.50 eV (77% of the rises' mean size). 40% of those layers were of O, CO, Cl or F, and 75% on pure metals. A full layer can jam, since a step's products need their whole size in it, which can give a false lack of growth. Growth can be very sensitive to those sizes: making one residue 7% smaller cut one cycle's a hundredfold, and giving fragments that differ only in H their own sizes, in place of one, moved some onsets by over 200 K, in several functionals alike. The model also assumes that H crowds only H, that bare metal atoms crowd only each other, that a co-reactant's own O, N, halogen, Si, B, Al or Zn species crowd only each other (but for O beside a halide or oxide precursor), and that all the rest crowd each other. In DFT's layers those groups do crowd each other. The assumption stands in for a real layer's defects and for reactions on top of it, so the groups' amounts can add up to more than a real face holds. One further run has a single group. Where a layer was calculated in two cells, and its lone fragment binds more strongly in the wider one than in the narrower, that gain is left out, as is any smaller repulsion."}, "checks_against_measurements": ["This model missed our pass mark against published processes (70% of each outcome right, and temperatures within 50 K, better than guessing their median and 75% in order). So did an earlier version, whose cases guided its changes. It ran at its own doses, on flat faces, and is fitted to no case, but wasn't built blind to any. Growth counted, self-limited or not, at any temperature that the paper tried, unless one foreign solid stayed favoured. The figures are rev-vdW-DF2's. Its new cases are too few for a pass. Of 6 processes that grew the metal, it grew it in 3, but all of those are just old cases with one more dose. In 6 that grew an oxide or a nitride, it grew no metal, but nothing else either. For 7 precursors, its temperatures of decomposition were a mean 219 K from the published ones (42% of the absolute temperature; +162 K with its sign), or 120 K (23%; +40 K) if their carbon can become graphite, against 85 K for guessing their median. Many of the published ones are only upper bounds, and one is disputed. On the old cases, which are no test of the changes, it grew the metal in 19 of the 24 that did (RPBE in 4, and rev-vdW-DF2 in 2 if every adsorbate crowds every other), and wrongly in 3 of the 11 that didn't. It was off by 78 K (16%; +58 K) in 18 lowest reported temperatures of growth, against 47 K for guessing, and by 267 K (50%; +255 K) in 8 of decomposition, or 126 K (24%; +37 K) with graphite, against 86 K. Temperatures outside 50 to 650 °C count as those ends, and without graphite 9 of the 15 precursors didn't decompose below 650 °C. Most of the processes that grew the metal burn the ligands of Ru, Rh or Ir, and none confirms the model's growth from a chloride, or of a silicide or an aluminide.", "Against the tabulated enthalpies of 26 whole reactions of 12 precursors (halides, carbonyls and RuO₄), for each molecule of precursor, the mean absolute error was 1.57 eV (47% of the mean size) in rev-vdW-DF2, 1.59 (47%) in r²SCAN+rVV10, 1.94 (57%) in optB88-vdW and 1.76 (52%) in RPBE. Every one was too far uphill in every method, so the methods' spread doesn't show this error. VASP repeated three of them in all but RPBE, and was a further 0.05 to 0.36 eV uphill (2% to 13% of the error). In rev-vdW-DF2, 93 differences between them of over 0.3 eV (5.1 on average) were 15% off, and 95% had the right sign. So rev-vdW-DF2 missed our pass mark (0.5 eV and 15%). For 3 that burn two precursors' ligands, the mean absolute error was 5.53 eV (8.9% of the mean size) in rev-vdW-DF2, 4.46 (7.1%) in r²SCAN+rVV10, 5.67 (9.1%) in optB88-vdW and 4.88 (7.8%) in RPBE. So rev-vdW-DF2 missed our pass mark (the same).", "Against 15 barriers of small molecules on Ru, Rh, Ir and NiAl, derived from measurements (three are those of functionals that match molecular beams, one of them RPBE), the mean absolute error was 0.41 eV (46% of the mean size) in rev-vdW-DF2, 0.50 (55%) in r²SCAN+rVV10, 0.35 (39%) in optB88-vdW and 0.16 (18%) in RPBE. On average rev-vdW-DF2 put the 7 from the gas 0.56 eV (77%) too low, the 5 splittings on the surface 0.29 eV (31%) too low and the 3 recombinations 0.28 eV (22%) too high. In rev-vdW-DF2, 29 differences between them of over 0.2 eV (0.87 on average) were 58% off, and 86% had the right sign. So rev-vdW-DF2 missed our pass mark (0.2 eV and 25%, with differences under 50% off and 85% right in sign). RPBE met it. Trends between faces are barely tested. No measured case had a halogen, a precursor or a large ligand, or was on Mo or a silicide.", "Against 9 binding energies of H, O and small molecules on Ru, Rh and Ir, derived from measurements, the mean absolute error was 0.33 eV (29% of the mean size) in rev-vdW-DF2, 0.49 (43%) in r²SCAN+rVV10, 0.33 (29%) in optB88-vdW and 0.29 (25%) in RPBE. In rev-vdW-DF2, all of them were too strong. RPBE's error is mostly that of NH₃ and two alkanes, which it binds too weakly or not at all. In rev-vdW-DF2, 7 differences between them of over 0.2 eV (0.61 on average) were 25% off, and 100% had the right sign. So rev-vdW-DF2 missed our pass mark (0.2 eV and 25%, with differences under 50% off and 85% right in sign). Trends between faces are barely tested. No measured case had a halogen, a precursor or a large ligand, or was on Mo or a compound."], "this_network": {"fragments": 80, "steps": {"with a saddle": 118, "with no saddle on their lowest proposed path": 3, "with an estimated top": 2, "left out for want of a value": 1}, "layers": 17, "left_out": ["W((CH3)3CN)2(N(CH3)2)2* + H* → W((CH3)3CN)2(N(CH3)2)* + HN(CH3)2*"]}, "how_steps_are_given": "Each functional's list is the reaction energy and the barrier (electronic, in eV), and log10 of the rate constant per second at 200, 300 and 400 °C. All are for the bare face, and count from reactants that lie apart, so crowding changes them. A rate is the constant times each reactant's coverage, and a landing's is for one site at its dose's pressure. The bonds and the prefactor are rev-vdW-DF2's, and the prefactor goes with the electronic barrier at 300 °C. The lists of fastest steps rank only scissions, chosen transfers and desorption, and not additions or most other reverse steps, which may be faster.", "cycle": {"simulation": "rev-vdW-DF2's at 400 °C", "outcome": "no growth of WSi2, with solid Si3N4 favoured", "route": "A closed route for one unit of film, which doesn't run at any useful rate. It's pieced together from the commonest steps in any of that simulation's cycles, with a preference for taking up a co-reactant and for ordinary by-products.", "net": {"reaction": "W((CH3)3CN)2(N(CH3)2)2(g) + 2 SiH4(g) → WSi2(s) + 2 CH3C(CH2)CH3(g) + 2 CH3NCH2(g) + 3 H2(g) + 2 NH3(g)", "electronic energy, and free energy at 200, 300 and 400 °C with each gas at 1 bar, in eV": {"rev-vdW-DF2": [1.34, -2.99, -3.83, -4.68], "r²SCAN+rVV10": [1.43, -2.9, -3.75, -4.6], "optB88-vdW": [2.02, -2.31, -3.15, -4.0], "RPBE": [0.46, -3.87, -4.72, -5.57]}, "agreement": "The functionals agree on the sign at 300 °C, where they differ by up to 1.57 eV, or 41% of its mean size.", "by_other_methods": {"about": "Enthalpy at 298 K, partly from measurement. The gases and the solid's free atoms are in each method, in Gaussians, with rev-vdW-DF2's vibrations. The atoms condense by their elements' measured enthalpies of sublimation (CRC Handbook, 2000), and a compound forms from its elements in rev-vdW-DF2. It has no spin–orbit coupling, whose lowering of a heavy atom would put deposition further downhill. No rate or simulation uses it. Against the tabulated enthalpies of 12 reductions of gaseous halides and oxides by H₂, the mean absolute error was 0.46 eV (20% of the mean size) in ωB97M-V, 0.55 (23%) in ωB97M(2) and 0.35 (15%) in CCSD(T). So ωB97M-V missed our pass mark (0.5 eV and 15%). On the 26 reactions by which the slabs' methods were checked, the mean absolute error was 0.72 eV (21% of the mean size) in ωB97M-V, 0.85 (25%) in ωB97M(2) and 0.32 (9.4%) in CCSD(T). On the 3 that burn ligands, the mean absolute error was 1.68 eV (2.7% of the mean size) in ωB97M-V, 1.68 (2.7%) in ωB97M(2) and 0.32 (2.1%) in CCSD(T) (on the 1 that gave a value). No scored case had Rh or Ir.", "enthalpy_at_25_°C_eV": {"ωB97M-V": 0.39, "ωB97M(2)": 1.45}}}, "doses": [{"dose": "W((CH3)3CN)2(N(CH3)2)2", "sum": "W((CH3)3CN)2(N(CH3)2)2(g) + 2 Si* → WSi2(s) + 2 CH3C(CH2)CH3(g) + 2 CH3NCH2(g) + 2 H2(g) + 2 N*", "steps": [{"step": "W((CH3)3CN)2(N(CH3)2)2(g) → W((CH3)3CN)2(N(CH3)2)2*", "rev-vdW-DF2": [-3.12, 0.0, 3.6, 3.6, 3.5], "r²SCAN+rVV10": [-3.61, 0.0, 3.6, 3.6, 3.5], "optB88-vdW": [-3.26, 0.0, 3.6, 3.6, 3.5], "RPBE": [-0.03, 0.0, -7.6, -7.3, -7.2]}, {"step": "W((CH3)3CN)2(N(CH3)2)2* → W((CH3)3CN)2(N(CH3)2)* + N(CH3)2*", "rev-vdW-DF2": [-1.16, 0.34, 9.9, 10.5, 10.9], "r²SCAN+rVV10": [-1.18, 0.41, 9.1, 9.8, 10.4], "optB88-vdW": [-1.04, 0.29, 10.4, 10.9, 11.3], "RPBE": [-1.46, 0.21, 11.2, 11.6, 11.8], "bonds_at_the_saddle": "W–N 3.56 Å", "log10_prefactor": 13.5}, {"step": "W((CH3)3CN)2(N(CH3)2)* → W((CH3)3CN)2* + N(CH3)2*", "rev-vdW-DF2": [-0.6, 0.32, 10.7, 11.2, 11.6], "r²SCAN+rVV10": [-0.65, 0.4, 9.8, 10.5, 11.0], "optB88-vdW": [-0.68, 0.31, 10.8, 11.3, 11.7], "RPBE": [-1.02, 0.16, 12.4, 12.6, 12.8], "bonds_at_the_saddle": "W–N 2.91 Å", "log10_prefactor": 14.0}, {"step": "W((CH3)3CN)2* → W(CH3C(CH2)(CH3)N)((CH3)3CN)* + H*", "rev-vdW-DF2": [-0.76, 1.51, -1.8, 0.7, 2.5], "r²SCAN+rVV10": [-0.84, 1.53, -2.1, 0.5, 2.3], "optB88-vdW": [-0.66, 1.71, -3.9, -1.0, 1.0], "RPBE": [-0.75, 1.61, -2.9, -0.2, 1.8], "bonds_at_the_saddle": "C–H 1.50 Å", "log10_prefactor": 14.0}, {"step": "W(CH3C(CH2)(CH3)N)((CH3)3CN)* → W((CH3)3CN)* + CH3C(CH2)(CH3)N*", "rev-vdW-DF2": [0.2, 1.7, -5.0, -1.9, 0.3], "r²SCAN+rVV10": [0.21, 1.74, -5.5, -2.3, 0.0], "optB88-vdW": [0.23, 1.69, -5.0, -1.8, 0.4], "RPBE": [-0.01, 1.73, -5.4, -2.2, 0.0], "bonds_at_the_saddle": "W–N 3.06 Å", "log10_prefactor": 13.0}, {"step": "W((CH3)3CN)* → W* + (CH3)3CN*", "note": "Its lowest proposed path had no saddle. Any further barrier is the height of a pose on that path over the lowest one.", "rev-vdW-DF2": [0.88, -1.9, 0.7, 2.4], "r²SCAN+rVV10": [0.94, 1.33, -1.6, 0.9, 2.6], "optB88-vdW": [0.88, 1.33, -1.6, 0.9, 2.7], "RPBE": [1.71, 2.06, -9.4, -5.6, -2.8], "log10_prefactor": 12.6}, {"step": "CH3C(CH2)(CH3)N* → CH3C(CH2)CH3* + N*", "rev-vdW-DF2": [0.11, 0.71, 7.0, 8.3, 9.1], "r²SCAN+rVV10": [0.12, 0.78, 6.3, 7.7, 8.6], "optB88-vdW": [0.07, 0.65, 7.7, 8.8, 9.6], "RPBE": [-0.02, 0.47, 9.5, 10.3, 10.9], "bonds_at_the_saddle": "C–N 2.64 Å", "log10_prefactor": 14.5}, {"step": "(CH3)3CN* → CH3C(CH3)CH3* + N*", "rev-vdW-DF2": [-0.66, -0.2, 2.4, 4.2], "r²SCAN+rVV10": [-0.71, 1.48, -0.4, 2.3, 4.1], "optB88-vdW": [-0.72, 1.38, 0.7, 3.2, 4.9], "RPBE": [-0.87, 1.05, 4.2, 6.0, 7.3], "bonds_at_the_saddle": "C–N 2.89 Å", "log10_prefactor": 15.3}, {"step": "CH3C(CH3)CH3* → CH3C(CH2)CH3* + H*", "rev-vdW-DF2": [0.25, 1.76, -5.0, -2.0, 0.2], "r²SCAN+rVV10": [0.17, 1.85, -5.9, -2.7, -0.5], "optB88-vdW": [0.28, 1.87, -6.1, -2.9, -0.6], "RPBE": [0.34, 1.98, -7.3, -3.9, -1.5], "bonds_at_the_saddle": "C–H 1.65 Å", "log10_prefactor": 13.6}, {"step": "CH3C(CH2)CH3* → CH3C(CH2)CH3(g)", "times": "2", "rev-vdW-DF2": [1.26, 1.26, 5.3, 7.4, 9.0], "r²SCAN+rVV10": [1.43, 1.43, 3.5, 6.0, 7.7], "optB88-vdW": [1.26, 1.26, 5.2, 7.4, 8.9], "RPBE": [0.29, 0.29, 13.0, 13.1, 13.1], "log10_prefactor": 18.5}, {"step": "N(CH3)2* → CH3NCH2* + H*", "times": "2", "rev-vdW-DF2": [0.25, 1.16, 1.3, 3.2, 4.6], "r²SCAN+rVV10": [0.22, 1.2, 0.9, 2.9, 4.3], "optB88-vdW": [0.2, 1.19, 1.0, 3.0, 4.3], "RPBE": [0.4, 1.34, -0.6, 1.6, 3.2], "bonds_at_the_saddle": "C–H 1.75 Å", "log10_prefactor": 13.4}, {"step": "CH3NCH2* → CH3NCH2(g)", "times": "2", "rev-vdW-DF2": [1.72, 1.72, 0.4, 3.4, 5.5], "r²SCAN+rVV10": [1.87, 1.87, -1.3, 2.0, 4.3], "optB88-vdW": [1.79, 1.79, -0.3, 2.8, 5.0], "RPBE": [0.93, 0.93, 8.8, 10.3, 11.4], "log10_prefactor": 18.5}, {"step": "2 H* → H2*", "times": "2", "rev-vdW-DF2": [1.08, 1.73, -4.5, -1.4, 0.8], "r²SCAN+rVV10": [1.31, 1.92, -6.5, -3.0, -0.6], "optB88-vdW": [1.08, 1.8, -5.2, -2.0, 0.3], "RPBE": [1.06, 1.8, -5.1, -1.9, 0.3], "bonds_at_the_saddle": "H–H 0.95 Å", "log10_prefactor": 13.8}, {"step": "H2* → H2(g)", "times": "2", "rev-vdW-DF2": [0.06, 0.06, 11.3, 11.2, 11.2], "r²SCAN+rVV10": [0.06, 0.06, 11.4, 11.3, 11.2], "optB88-vdW": [0.08, 0.08, 11.1, 11.1, 11.1], "RPBE": [-0.02, 0.0, 12.2, 12.0, 11.8], "log10_prefactor": 11.8}, {"step": "W* → W(s)", "reaction_energy_eV": {"rev-vdW-DF2": -1.45, "r²SCAN+rVV10": -1.53, "optB88-vdW": -1.44, "RPBE": -1.31}}, {"step": "5/3 W(s) + Si* → 1/3 W5Si3(s)", "times": "3/5", "reaction_energy_eV": {"rev-vdW-DF2": -0.44, "r²SCAN+rVV10": -0.57, "optB88-vdW": -0.39, "RPBE": -0.45}}, {"step": "1/7 W5Si3(s) + Si* → 5/7 WSi2(s)", "times": "7/5", "reaction_energy_eV": {"rev-vdW-DF2": -0.55, "r²SCAN+rVV10": -0.64, "optB88-vdW": -0.51, "RPBE": -0.54}}]}, {"dose": "SiH4", "sum": "2 SiH4(g) + 2 N* → H2(g) + 2 NH3(g) + 2 Si*", "steps": [{"step": "SiH4(g) → SiH4*", "times": "2", "rev-vdW-DF2": [-0.23, 0.0, 5.2, 5.1, 5.1], "r²SCAN+rVV10": [-0.23, 0.0, 5.2, 5.1, 5.1], "optB88-vdW": [-0.28, 0.0, 5.2, 5.1, 5.1], "RPBE": [0.1, 0.1, 3.1, 3.6, 3.9]}, {"step": "SiH4* → SiH3* + H*", "times": "2", "rev-vdW-DF2": [-1.17, 0.45, 6.5, 7.3, 7.8], "r²SCAN+rVV10": [0.38, 7.4, 8.0, 8.4], "optB88-vdW": [-1.15, 0.55, 5.5, 6.4, 7.1], "RPBE": [-1.18, 0.59, 5.0, 6.1, 6.8], "bonds_at_the_saddle": "Si–H 1.80 Å", "log10_prefactor": 11.3}, {"step": "SiH3* → SiH2* + H*", "times": "2", "note": "Its lowest proposed path had no saddle. Any further barrier is the height of a pose on that path over the lowest one.", "rev-vdW-DF2": [-0.42, 9.0, 9.4, 9.7], "r²SCAN+rVV10": [-0.56, 0.19, 9.8, 10.0, 10.2], "optB88-vdW": [-0.34, 0.38, 7.6, 8.3, 8.7], "RPBE": [0.48, 6.6, 7.5, 8.0], "log10_prefactor": 11.7}, {"step": "SiH2* → SiH* + H*", "times": "2", "rev-vdW-DF2": [-0.21, 0.56, 7.1, 8.1, 8.8], "r²SCAN+rVV10": [-0.27, 0.63, 6.3, 7.4, 8.2], "optB88-vdW": [-0.2, 0.6, 6.6, 7.7, 8.4], "RPBE": [-0.22, 0.63, 6.4, 7.5, 8.2], "bonds_at_the_saddle": "Si–H 2.01 Å", "log10_prefactor": 13.0}, {"step": "SiH* → Si* + H*", "times": "2", "rev-vdW-DF2": [-0.42, 0.31, 10.1, 10.7, 11.0], "r²SCAN+rVV10": [-0.38, 0.47, 8.4, 9.3, 9.8], "optB88-vdW": [-0.35, 0.35, 9.7, 10.3, 10.7], "RPBE": [-0.48, 0.28, 10.4, 10.9, 11.2], "bonds_at_the_saddle": "Si–H 2.09 Å", "log10_prefactor": 13.4}, {"step": "2 H* → H2*", "values": "as above"}, {"step": "H2* → H2(g)", "values": "as above"}, {"step": "H* + N* → NH*", "times": "2", "rev-vdW-DF2": [0.13, 1.4, -1.2, 1.3, 3.1], "r²SCAN+rVV10": [0.16, 1.52, -2.4, 0.3, 2.2], "optB88-vdW": [0.17, 1.48, -2.1, 0.6, 2.5], "RPBE": [0.17, 1.45, -1.7, 0.9, 2.7], "bonds_at_the_saddle": "N–H 1.55 Å", "log10_prefactor": 13.6}, {"step": "NH* + H* → NH2*", "times": "2", "rev-vdW-DF2": [0.08, 1.77, -4.8, -1.7, 0.6], "r²SCAN+rVV10": [0.07, 1.8, -5.1, -1.9, 0.4], "optB88-vdW": [0.11, 1.87, -5.8, -2.5, -0.1], "RPBE": [-0.16, 1.79, -5.0, -1.8, 0.5], "bonds_at_the_saddle": "N–H 1.54 Å", "log10_prefactor": 13.9}, {"step": "NH2* + H* → NH3*", "times": "2", "rev-vdW-DF2": [0.67, 1.52, -3.4, -0.7, 1.2], "r²SCAN+rVV10": [0.73, 1.65, -4.8, -1.8, 0.3], "optB88-vdW": [0.76, 1.61, -4.4, -1.5, 0.6], "RPBE": [0.68, 1.61, -4.4, -1.5, 0.5], "bonds_at_the_saddle": "N–H 1.47 Å", "log10_prefactor": 12.7}, {"step": "NH3* → NH3(g)", "times": "2", "rev-vdW-DF2": [0.97, 0.97, 6.3, 7.8, 8.9], "r²SCAN+rVV10": [1.13, 1.13, 4.5, 6.4, 7.7], "optB88-vdW": [0.94, 0.94, 6.6, 8.1, 9.2], "RPBE": [0.61, 0.61, 10.1, 11.0, 11.6], "log10_prefactor": 16.3}]}]}, "competing_reactions": {"fastest_steps_of_each_reactant_and_ligand": {"W((CH3)3CN)2(N(CH3)2)2*": [{"step": "W((CH3)3CN)2(N(CH3)2)2* → W((CH3)3CN)2(N(CH3)2)* + N(CH3)2*", "values": "as above"}, {"step": "W((CH3)3CN)2(N(CH3)2)2* → W((CH3)3CN)2(CH3NCH2)(N(CH3)2)* + H*", "rev-vdW-DF2": [-0.06, 1.73, -3.4, -0.5, 1.6], "r²SCAN+rVV10": [-0.12, 1.91, -5.3, -2.0, 0.3], "optB88-vdW": [-0.01, 1.78, -3.9, -0.9, 1.2], "RPBE": [0.02, 1.92, -5.5, -2.2, 0.1], "bonds_at_the_saddle": "C–H 1.80 Å", "log10_prefactor": 14.7}, {"step": "W((CH3)3CN)2(N(CH3)2)2* → W(CH3C(CH2)(CH3)N)((CH3)3CN)(N(CH3)2)2* + H*", "rev-vdW-DF2": [-0.57, 1.73, -3.8, -0.9, 1.2], "r²SCAN+rVV10": [-0.66, 1.73, -3.8, -0.9, 1.2], "optB88-vdW": [-0.57, 1.84, -4.9, -1.8, 0.4], "RPBE": [-0.19, 1.96, -6.3, -2.9, -0.6], "bonds_at_the_saddle": "C–H 1.52 Å", "log10_prefactor": 14.3}, {"step": "W((CH3)3CN)2(N(CH3)2)2* → W((CH3)3CN)2(N(CH3)2)2(g)", "rev-vdW-DF2": [3.12, 3.12, -8.7, -3.2, 0.7], "r²SCAN+rVV10": [3.61, 3.61, -14.0, -7.5, -3.0], "optB88-vdW": [3.26, 3.26, -10.3, -4.4, -0.4], "RPBE": [0.03, 0.03, 13.0, 13.1, 13.1], "log10_prefactor": 24.3}], "SiH4*": [{"step": "SiH4* → SiH4(g)", "rev-vdW-DF2": [0.23, 0.23, 11.5, 11.7, 11.8], "r²SCAN+rVV10": [0.23, 0.23, 11.5, 11.7, 11.8], "optB88-vdW": [0.28, 0.28, 11.0, 11.3, 11.5], "RPBE": [-0.1, 0.0, 13.0, 13.1, 13.1], "log10_prefactor": 13.7}, {"step": "SiH4* → SiH3* + H*", "values": "as above"}], "(CH3)3CN*": [{"step": "(CH3)3CN* → CH3C(CH3)CH3* + N*", "values": "as above"}, {"step": "(CH3)3CN* → CH3C(CH2)(CH3)N* + H*", "rev-vdW-DF2": [-0.52, 1.68, -3.1, -0.3, 1.8], "r²SCAN+rVV10": [-0.66, 1.56, -1.8, 0.8, 2.7], "optB88-vdW": [-0.52, 1.67, -3.0, -0.2, 1.8], "RPBE": [-0.52, 1.69, -3.1, -0.3, 1.7], "bonds_at_the_saddle": "C–H 1.95 Å", "log10_prefactor": 14.6}], "N(CH3)2*": [{"step": "N(CH3)2* → CH3NCH2* + H*", "values": "as above"}]}, "the_precursor_alone": {"about": "One dose and purge of the precursor on the clean face at 400 °C, in rev-vdW-DF2's simulation.", "gases_given_off_less_taken_up_per_nm2": {"CH3C(CH2)CH3(g)": 5.7, "CH3NCH2(g)": 5.6, "H2(g)": 5.5, "W((CH3)3CN)2(N(CH3)2)2(g)": -2.8, "HN(CH3)2(g)": 0.027, "CH3CH(CH3)CH3(g)": 0.0069, "HCN(g)": 0.0066}, "left_on_each_nm2": {"N*": 5.7, "H*": 0.27}, "one_of_its_routes": "W((CH3)3CN)2(N(CH3)2)2(g) → W(s) + 2 CH3C(CH2)CH3(g) + 2 CH3NCH2(g) + 2 H2(g) + 2 N*", "steps": [{"step": "W((CH3)3CN)2(N(CH3)2)2(g) → W((CH3)3CN)2(N(CH3)2)2*", "values": "as above"}, {"step": "W((CH3)3CN)2(N(CH3)2)2* → W((CH3)3CN)2(N(CH3)2)* + N(CH3)2*", "values": "as above"}, {"step": "W((CH3)3CN)2(N(CH3)2)* → W((CH3)3CN)2* + N(CH3)2*", "values": "as above"}, {"step": "W((CH3)3CN)2* → W(CH3C(CH2)(CH3)N)((CH3)3CN)* + H*", "values": "as above"}, {"step": "W(CH3C(CH2)(CH3)N)((CH3)3CN)* → W((CH3)3CN)* + CH3C(CH2)(CH3)N*", "values": "as above"}, {"step": "W((CH3)3CN)* → W* + (CH3)3CN*", "values": "as above"}, {"step": "CH3C(CH2)(CH3)N* → CH3C(CH2)CH3* + N*", "values": "as above"}, {"step": "(CH3)3CN* → CH3C(CH3)CH3* + N*", "values": "as above"}, {"step": "CH3C(CH3)CH3* → CH3C(CH2)CH3* + H*", "values": "as above"}, {"step": "CH3C(CH2)CH3* → CH3C(CH2)CH3(g)", "times": "2", "values": "as above"}, {"step": "N(CH3)2* → CH3NCH2* + H*", "times": "2", "values": "as above"}, {"step": "CH3NCH2* → CH3NCH2(g)", "times": "2", "values": "as above"}, {"step": "2 H* → H2*", "times": "2", "values": "as above"}, {"step": "H2* → H2(g)", "times": "2", "values": "as above"}, {"step": "W* → W(s)", "values": "as above"}]}, "by_thermodynamics": {"about": "Each reactant's most favourable overall reaction by itself or with the film, whatever its rate, among the calculated solids and this network's gases, by rev-vdW-DF2's free energy at 300 °C.", "W((CH3)3CN)2(N(CH3)2)2": {"reaction": "14/3 WSi2(s) + W((CH3)3CN)2(N(CH3)2)2(g) → Si3N4(s) + 19/3 SiC(s) + 17/3 WC(s) + 15 H2(g)", "electronic energy, and free energy at 200, 300 and 400 °C with each gas at 1 bar, in eV": {"rev-vdW-DF2": [-4.78, -15.0, -16.43, -17.9], "r²SCAN+rVV10": [-4.77, -14.98, -16.42, -17.88], "optB88-vdW": [-6.27, -16.49, -17.93, -19.39], "RPBE": [0.55, -9.67, -11.1, -12.57]}, "agreement": "The functionals agree on the sign at 300 °C, where they differ by up to 6.83 eV, or 44% of its mean size."}, "SiH4": {"reaction": "SiH4(g) → Si(s) + 2 H2(g)", "electronic energy, and free energy at 200, 300 and 400 °C with each gas at 1 bar, in eV": {"rev-vdW-DF2": [-0.24, -0.74, -0.84, -0.94], "r²SCAN+rVV10": [-0.18, -0.69, -0.78, -0.88], "optB88-vdW": [-0.2, -0.7, -0.8, -0.9], "RPBE": [0.0, -0.51, -0.6, -0.7]}, "agreement": "The functionals agree on the sign at 300 °C, where they differ by up to 0.24 eV, or 32% of its mean size."}}, "decomposition_in_the_gas": {"method": "Single points in Gaussian bases in our DFT code, on PBE0-D3(BJ) structures, for the single steps that a search with the learned potential OrbMol-v2 found likeliest. Saddles have transition-state theory's rates, and bonds that break without one a ceiling, from rejoining at every collision. The rates are for 10 Pa of the vapour in 100 Pa of N2, and are forward ones alone, so less is lost where the products rejoin. Surfaces, chains and routes of several steps aren't counted, and can be far faster. Against 5 measured rates of silanes' and aluminium alkyls' eliminations at high pressure, the rates were off by a mean factor of 18.1 in ωB97M-V, 19.8 in PBE0-D3(BJ) and 86.0 in r²SCAN-D4. As free-energy barriers, in ωB97M-V, 8 differences between them of over 0.2 eV (0.68 on average) were 29% off, and 100% had the right sign. So ωB97M-V missed our pass mark (tenfold, with differences under 50% off and 85% right in sign). No transition metal's rate was checked, nor the slowing at low pressure. These rates aren't in the simulation.", "W((CH3)3CN)2(N(CH3)2)2": {"fastest_at_400_°C": "W((CH3)3CN)2(N(CH3)2)2 → W((CH3)3CN)2(CH3NCH2) + HN(CH3)2", "log10 of the calculated channels' forward rate per second at 200, 300 and 400 °C": {"ωB97M-V": [-10.3, -5.3, -1.9], "PBE0-D3(BJ)": [-10.3, -5.1, -1.4], "r²SCAN-D4": [-8.5, -3.5, -0.1], "ωB97M(2)": [-10.2, -5.3, -1.8]}}, "SiH4": {"fastest_at_400_°C": "SiH4 → SiH2 + H2", "doubts": ["This molecule is one of the check's. At 837 °C and high pressure, ωB97M-V's rate for single molecules is 7.4 times too slow."], "log10 of the calculated channels' forward rate per second at 200, 300 and 400 °C": {"ωB97M-V": [-13.9, -9.4, -6.3], "PBE0-D3(BJ)": [-14.8, -10.2, -6.9], "r²SCAN-D4": [-15.2, -10.5, -7.2], "ωB97M(2)": [-14.9, -10.2, -7.0], "CCSD(T)": [-14.4, -9.8, -6.7]}}}}, "simulated_growth": {"about": "Simulated every 25 °C. Growth is the metal's atoms a nm² in the last cycle, and counts from 0.15. It's unlimited, as in chemical vapour deposition, if it's over 30 or if a dose of the precursor by itself still deposits over a quarter as much after 200 to 1,900 s of it, on the shared steps, which lack any traps or routes that this cycle's add. That deposit may then still be changing, by tenfold or more. What one reactant deposits otherwise is named at about that share, and etching is a net loss of the metal. Such rates assume an endless supply of gas. Self-limited growth needn't be saturated, since the cycle may clear the residues that stop a reactant by itself. A window is where growth is self-limited, the metal's share of the deposit is within 9 at.% of the film's, the precursor doesn't go on depositing with its residues, and no foreign solid is named. One is named only if it's favoured at the end of every dose (in unlimited growth, of the precursor's), among the elements and the incomplete set of compounds, nearly all binary, that were calculated. The face also has to hold over one atom a nm² of each of its foreign elements, even if only in whole ligands, so a solid may be favoured within a window too. Of several, the one that gains most for each of its atoms is named, though another may be more stable. All four functionals put every checked deposition from a halide, a carbonyl or RuO4 too far uphill, by about half of its enthalpy's mean size, so a lack of growth, or etching, may be false even where they agree.", "doubt": "Any metal from the precursor by itself grows at this compound face's rates, though it would soon cover the face, so such growth may be false. The precursor's carbon has no sink in the model's main runs, so any that stays shuts the face, and limits the growth by assumption. A lack of deposition by the precursor alone, or a window's upper end, is therefore no sign that it's stable. In the other limit, if its carbon can also become graphite with no barrier, which may be too easy, the precursor alone first goes on depositing at 600 °C in rev-vdW-DF2. Only bare C atoms and chains become graphite, so any other fragments can jam the face, and delay that by over 100 K. Near or below the simulated amounts of N* and Si*, DFT's layers rebuild the face or react, so their saturation is unsure, and a real face may go on reacting.", "rev-vdW-DF2": {"outcomes": {"50 to 575 °C": "no growth of WSi2, with solid Si3N4 favoured", "600 to 650 °C": "unlimited growth, with solid Si3N4 favoured; the precursor by itself deposits more if its residues can form W2N"}, "°C": [100, 150, 200, 250, 300, 350, 400], "W in a cycle": [0, 0, 0, 0.0092, 0, 0, 0], "Si in a cycle": [0, 0, 0, 0.018, 0, 0, 0], "W from the precursor alone, with no sink for its carbon": [0, 0, 0, 0.0052, 0.019, 0, 0], "W from the precursor alone, if its residues can form solids, and its carbon graphite, with no barrier": [0, 0, 0, 0.0052, 0.029, 0, 0], "still_changing_in_the_last_cycle": "275 to 300 °C", "C left in broken ligands by its first dose": [0.11, 0.72, 0.8, 6.4, 6.9, 4.9, 0.027], "at_400_°C_where_the_cycles_give_no_growth": {"left_on_each_nm2": {"Si*": 16, "N*": 8.2}, "most_limiting_step": "None was found within a few cycles, but making 2 N* → N2* ten times faster both ways helps later. Over the last 20 of 200 more cycles the mean growth is 0.0024 with that haste, and 0.00049 without. No other step was followed so long."}}, "r²SCAN+rVV10": {"outcomes": {"50 to 575 °C": "no growth of WSi2, with solid Si3N4 favoured", "600 to 650 °C": "unlimited growth, with solid Si3N4 favoured; the precursor by itself deposits more if its residues can form W2N"}, "°C": [100, 150, 200, 250, 300, 350, 400], "W in a cycle": [0, 0, 0, 0.0051, 0.017, 0, 0], "Si in a cycle": [0, 0, 0, 0.01, 0.033, 0, 0], "W from the precursor alone, with no sink for its carbon": [0, 0, 0, 0, 0.029, 0.028, 0], "W from the precursor alone, if its residues can form solids, and its carbon graphite, with no barrier": [0, 0, 0, 0, 0.02, 0.0053, 0], "still_changing_in_the_last_cycle": "275 to 325 °C", "earlier_cycles_that_did_grow_where_the_last_doesn't,_if_ten_or_more": {"350 °C": 12}, "C left in broken ligands by its first dose": [0.05, 1.0, 0.81, 5.4, 6.9, 6.6, 2.4], "at_400_°C_where_the_cycles_give_no_growth": {"left_on_each_nm2": {"Si*": 17, "N*": 9.8, "H*": 0.071}, "most_limiting_step": "None was found within a few cycles, but making 2 N* → N2* ten times faster both ways helps later. Over the last 20 of 200 more cycles the mean growth is 0.00066 with that haste, and 0.00017 without. No other step was followed so long."}}, "optB88-vdW": {"outcomes": {"50 to 575 °C": "no growth of WSi2, with solid Si3N4 favoured", "600 to 650 °C": "unlimited growth, with solid Si3N4 favoured; the precursor by itself deposits more if its residues can form W2N"}, "°C": [100, 150, 200, 250, 300, 350, 400], "W in a cycle": [0, 0, 0, 0.0076, 0.011, 0, 0], "Si in a cycle": [0, 0, 0, 0.015, 0.023, 0, 0], "W from the precursor alone, with no sink for its carbon": [0, 0, 0, 0.0052, 0.023, 0.0097, 0], "W from the precursor alone, if its residues can form solids, and its carbon graphite, with no barrier": [0, 0, 0, 0.0052, 0.028, 0.025, 0], "still_changing_in_the_last_cycle": "100, 250 and 300 to 325 °C", "C left in broken ligands by its first dose": [0.33, 0.86, 0.14, 0.25, 3.8, 6.9, 1.9], "at_400_°C_where_the_cycles_give_no_growth": {"left_on_each_nm2": {"Si*": 15, "N*": 8.9, "H*": 0.064}, "most_limiting_step": "None was found within a few cycles, but making 2 N* → N2* ten times faster both ways helps later. Over the last 20 of 200 more cycles the mean growth is 0.001 with that haste, and 0.00038 without. No other step was followed so long."}}, "RPBE": {"outcomes": {"50 to 650 °C": "no growth of WSi2"}, "°C": [100, 150, 200, 250, 300, 350, 400], "W in a cycle": [0, 0, 0, 0, 0, 0, 0], "Si in a cycle": [0, 0, 0, 0, 0, 0, 0], "W from the precursor alone, with no sink for its carbon": [0, 0, 0, 0, 0, 0, 0], "W from the precursor alone, if its residues can form solids, and its carbon graphite, with no barrier": [0, 0, 0, 0, 0, 0, 0], "C left in broken ligands by its first dose": [0, 0, 0, 0, 0, 0, 0], "at_400_°C_where_the_cycles_give_no_growth": {"left_on_each_nm2": {"Si*": 6.4, "H*": 0.11}, "most_limiting_step": "W((CH3)3CN)2(N(CH3)2)2* → W((CH3)3CN)2(N(CH3)2)* + N(CH3)2*, in the dose and purge of W((CH3)3CN)2(N(CH3)2)2. Its barrier on the bare face is 0.21 eV. Made ten times faster both ways, it raises the growth a few cycles later from 9.2e-08 to 2.2e-07, the most of 17 tried that pile up no residue. Over the last 20 of 200 more cycles the mean growth is 6.8e-07 with that haste, and 9.8e-08 without."}}, "rev-vdW-DF2, if every adsorbate crowds every other": {"50 to 500 °C": "no growth of WSi2, with solid Si3N4 favoured", "525 to 575 °C": "no growth of WSi2", "600 to 650 °C": "no growth of WSi2; the precursor by itself deposits more if its residues can form W2N"}}, "one_simulated_cycle": {"about": "Cycle 100 of rev-vdW-DF2's simulation at 400 °C, on each nm². Only the largest amounts are given.", "doses": [{"dose": "W((CH3)3CN)2(N(CH3)2)2", "gases_given_off_less_taken_up": {}, "left_after_its_purge": {"Si*": 16, "N*": 8.2}, "change_in_solids": {}}, {"dose": "SiH4", "gases_given_off_less_taken_up": {"H2(g)": 0.0093, "SiH4(g)": -0.0055}, "left_after_its_purge": {"Si*": 16, "N*": 8.2}, "change_in_solids": {}}]}, "simulated_window_up_to_400_°C": {"rev-vdW-DF2": "none", "r²SCAN+rVV10": "none", "optB88-vdW": "none", "RPBE": "none", "agreement": "No functional has one.", "rev-vdW-DF2, if every adsorbate crowds every other": "none", "rev-vdW-DF2, if the steps whose tops weren't found have no barrier": "none"}}